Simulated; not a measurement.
{"formula": "CdZn7Se8", "space_group": "F-43m", "property": "self-trapping of a carrier as a small polaron", "of": {"carrier": "electron"}, "method": {"name": "r²SCAN supercell at one k-point, searched from several distortions in PBEsol, with the carrier's self-interaction avoided by taking its energy from an orbital of the distorted, neutral cell and its forces from a run with a twentieth of it", "program": "VASP 6.6.1, with our DFT code for the permittivities", "known_error": "In 34 cases in oxides and halides, of which only three were free holes, it agreed with measurement on whether a carrier traps itself."}, "notes": ["A starting distortion around a single atom was calculated for Zn, and for no other element.", "Only a few of the crystal's bonds and sites were distorted, so a trap elsewhere isn't ruled out.", "The remaining notes are on the crystal's structure and ground state.", "The gap in r²SCAN is typically 20 to 30% too narrow, by our tests."], "values": {"trapping_energy_eV": 0.0}, "structure": {"cell": {"a": 11.452}, "sites": [["Cd", "4a", 0, 0, 0], ["Zn", "4b", 0.5, 0.5, 0.5], ["Zn", "24g", 0.0007, 0.25, 0.25], ["Se", "16e", 0.3749, 0.3749, 0.3749], ["Se", "16e", 0.8692, 0.8692, 0.8692]], "relaxed_in": "r²SCAN", "starting_structure": "an ordered model of a disordered alloy, made by putting other elements into a structure from the Materials Project or the Crystallography Open Database and relaxing it with the learned potential PET-OMat"}, "ground_state": {"method": "r²SCAN", "program": "our DFT code", "energy_above_hull_meV_per_atom": 12, "magnetic_order": "none"}, "notes_on_the_results": {"notes": ["The supercell has 64 atoms, and its images lie 11.5 Å apart. In that cell, at one mean-value k-point, away from Γ, VASP relaxed three starting distortions with PBEsol, in which none bound the electron, and then the likeliest of them with r²SCAN. In r²SCAN, at that k-point, the undistorted cell's lowest empty orbital is 52% on Se and 45% on Zn, counting only what lies within spheres about the atoms, which would miss much of it if it is s-like.", "No self-trapped electron was found. From the likeliest starting structure it spread too far to count as localised in both functionals, even when the forces that it exerts on the atoms were artificially increased. So the trapping energy is given as 0. A large polaron, wider than the cell, isn't ruled out."]}, "run_times": {"this_property": ["Our DFT code, r²SCAN single point (16 atoms, 3×3×3 k-mesh): 6 s on 4 vCPUs (AMD EPYC).", "Our DFT code, r²SCAN DFPT Γ-point phonons, permittivity and Born charges with their ground state (16 atoms, 4×4×4 k-mesh, 4×4×4 k-mesh for the density and further k-points of its own for the field's response): 78 s on 16 vCPUs (AMD EPYC)."]}}